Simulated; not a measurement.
{"formula": "GaAs", "space_group": "P6_3mc", "property": "point defect", "of": {"defect": "Ge on As's site"}, "method": {"name": "r²SCAN supercell at one k-point, searched from several starting structures in PBEsol, corrected for its size, and set against HSE06's band edges", "program": "VASP 6.6.1, with our DFT code for the band edges and the permittivity, and pydefect 0.10.1 for the correction", "known_error": "Twenty-four acceptors' levels were 0.26 eV from measured ones on average, and mostly too deep; formation energies were 0.5 eV off for Schottky and Frenkel pairs, nearly all in halides, and a like calculation of neutral oxygen vacancies was 0.8 eV off."}, "notes": ["Charges from +1 to −1 were calculated, in a supercell of 48 atoms whose images lie 10.4 Å apart. There, at one mean-value k-point, away from Γ, VASP relaxed eight defect structures with PBEsol, and then, with r²SCAN, the best at each charge that the defect held. A relaxation stops, often at its first step in the second functional, once it is predicted to gain under 4 meV more in the first or 8 meV in the second, and that gain is counted. One that runs out of steps may have up to 50 meV left. The size correction (after Kumagai and Oba) uses a static permittivity of 12.7 to 13.4 by axis.", "Only the nearest neighbours are listed, so longer bonds may be left out."], "values": {"host_band_gap_eV": 1.34, "stable_charges": [0, -1], "transition_levels": [{"charges": "0/-1", "above_valence_band_eV": 0.04, "below_conduction_band_eV": 1.31, "kind": "shallow acceptor"}], "formation_energy_with_fermi_level_at_valence_band_top_eV": {"0": 0.68, "-1": 0.72}, "formation_energy_with_fermi_level_in_mid_gap_eV": 0.04, "growth_for_these_energies": {"favours_the_defect": "most", "chemical_potentials_from_elements_at_0_K_eV": {"Ge": 0.0, "As": -0.89}, "in_equilibrium_with": ["elemental Ga", "elemental Ge"]}}, "measured": ["Measured on GaAs (F-43m): defect level above the valence band 0.04 eV (for Ge, acceptor, As site).", "Measured on GaAs (F-43m): defect level above the valence band 0.04 eV (for Ge, acceptor).", "Measured on GaAs (F-43m): defect level above the valence band 0.04 eV (for Ge, acceptor, Ge on As site).", "Measured on GaAs (phase not stated): defect level above the valence band 40.4 meV (for Ge, 5 K, shallow acceptor, free-to-bound photoluminescence)."], "structure": {"cell": {"a": 3.994, "c": 6.587}, "sites": [["Ga", "2b", "1/3", "2/3", 0], ["As", "2b", "1/3", "2/3", 0.3739]], "relaxed_in": "r²SCAN", "starting_structure": "a calculated one from the Open Quantum Materials Database"}, "ground_state": {"method": "r²SCAN", "program": "our DFT code", "energy_above_hull_meV_per_atom": 11, "magnetic_order": "none"}, "notes_on_the_results": {"notes": ["Aligned by the mean electrostatic potential, HSE06's valence-band top lies 0.15 eV below r²SCAN's, and its conduction-band bottom 0.25 eV above r²SCAN's, whose gap is 0.94 eV with the supercell's settings. Unless it is said below, a deep level stays put while those edges move, so its depth changes by that edge's shift.", "The level (0/−1) is shallow: no deeper state of its hole was found by a search that began in PBEsol, and a hydrogen-like model with a calculated band mass of 0.47 free-electron masses binds it by roughly 0.039 eV.", "At a charge of −1, it has 4 Ga at 2.40 Å, where As had 4 Ga at 2.45 Å.", "With the Fermi level less than 0.63 eV below the conduction-band bottom its energy is below zero, so it would form until it had pushed the Fermi level back.", "The remaining notes are on the crystal's structure and ground state.", "The crystal lies 11 meV per atom above another structure of this formula, a measured one (COD 9008845) in space group F-43m.", "At its size, the gap in r²SCAN is typically 20 to 40% too narrow, by our tests, and can be under half the real one."]}, "run_times": {"this_property": ["Our DFT code, r²SCAN single point (4 atoms, 144 k-points): 5 s on 4 vCPUs (AMD EPYC).", "Our DFT code, HSE06 single point with band energies (4 atoms, 196 k-points, bands at 1 k-point): 20 s on 16 vCPUs (AMD EPYC).", "Our DFT code, r²SCAN single point with band energies (4 atoms, 320 k-points, bands at 4 k-points): 7 s on 4 vCPUs (AMD EPYC).", "Our DFT code, r²SCAN DFPT Γ-point phonons, permittivity and Born charges with their ground state (4 atoms, 320 k-points, 1,152-point k-mesh for the density and further k-points of its own for the field's response): 88 s on 4 vCPUs (AMD EPYC).", "pydefect, finite-size charge corrections, 7 runs: 2 to 3 s each on 4 vCPUs, summing to 18 s.", "Its runs, timed or not, include those on the perfect crystal, and any on an element, but not those behind its hull of competing phases."]}}